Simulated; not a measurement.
{"formula": "K2Zn(CN)4", "space_group": "Fd-3m", "property": "the elastic constants, and the bulk, shear and Young's moduli, in a hybrid", "method": {"name": "small strains in a hybrid, starting from the crystal as relaxed in r²SCAN0", "program": "dft", "run_in": "r²SCAN0", "as_run": ["The DFT code strained the relaxed crystal in r²SCAN0. Its stresses are corrected for a coarse k-mesh by runs of r²SCAN."], "in_general": "The crystal is strained slightly along each independent direction, in the hybrid that relaxed it and its own magnetic order. Each cell's atoms are relaxed on a coarse k-mesh, and r²SCAN's change of stress on a fine one corrects for that, except in a magnetic or correlated insulator, or where a strain nearly closes r²SCAN's gap. The moduli are Hill's means at 0 K. The DFT code relaxes the crystal and each strained cell's atoms, and gives the stresses. Our own scripts combine them and fit the constants."}, "notes": ["The DFT code strained the relaxed crystal in r²SCAN0. Its stresses are corrected for a coarse k-mesh by runs of r²SCAN."], "structure": {"origin_choice": 2, "cell": {"a": 12.51}, "sites": [["K", "16c", 0, 0, 0], ["Zn", "8b", 0.375, 0.375, 0.375], ["C", "32e", 0.2823, 0.2823, 0.2823], ["N", "32e", 0.2291, 0.2291, 0.2291]], "relaxed_in": "r²SCAN0", "starting_structure": "a calculated one from the Materials Project"}, "values": {"bulk_modulus_in_GPa": 19, "shear_modulus_in_GPa": 5, "Young's_modulus_in_GPa": 13}, "notes_on_the_results": {"notes": ["Elastic constants in GPa (atoms relaxed under strains of about 1%): C₁₁ = 27.4, C₁₂ = 15.2, C₄₄ = 3.7.", "A polycrystal, by Hill's mean: bulk modulus 19.3 GPa, shear modulus 4.5 GPa, Young's modulus 12.6 GPa, Poisson's ratio 0.39.", "Held at the hybrid's lattice and not its own, and with its atoms relaxed, r²SCAN gives a bulk modulus of 18.8 GPa and a shear modulus of 4.2 GPa."]}, "run_times": {"this_calculation": ["r²SCAN relaxation in a fixed cell for the elastic constants, 3 runs (22 atoms, 4×4×4 k-mesh): from 10 s (4 steps) to 21 s (5 steps) on 16 vCPUs (AMD EPYC), summing to 43 s.", "r²SCAN0 relaxation in a fixed cell for the elastic constants, 2 runs (22 atoms, 2×2×2 k-mesh): 11 s (2 steps) and 16 s (3 steps) on 16 vCPUs (AMD EPYC).", "r²SCAN single point for the elastic constants, 4 runs (22 atoms): from 14 s (4×4×4 k-mesh) to 15 s (2×2×2 k-mesh) on 4 vCPUs, summing to 58 s.", "Together these used 23 vCPU-minutes."]}}